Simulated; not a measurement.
{"formula": "Sr3PbNiO6", "space_group": "R-3c", "property": "electronic permittivity and Born charges", "method": {"name": "HSE06 perturbation theory, with the ions held, on the structure from r²SCAN+U (U = 2.4 eV on Ni), in its magnetic order and averaged over that order's domains", "program": "dft", "known_error": "In our tests of HSE06 on 15 magnetic insulators, beside four in which it gave no value or didn't finish, the electronic permittivity was typically 6% from the measured one, and no crystal's mean error was much over 10%, except in two compounds of Eu, whose values were 20 and 51% too high."}, "notes": ["The indices and the reflectance, at normal incidence, hold well below the gap and above the vibrations, and the polarisability is by Clausius and Mossotti's relation. A single permittivity is a mean over directions, and the single index and the reflectance follow from the mean electronic permittivity. The principal indices are listed lowest first, and the birefringence is their spread.", "Tensors have x along a and y in the plane of a and b, and a Born tensor is that of the atom at its site's listed position, with a row for each direction of the field.", "The structure's stability wasn't tested in HSE06.", "The values leave out spin–orbit coupling.", "The remaining notes are on the crystal's structure and ground state.", "In our tests on oxides of divalent Mn or Ni, the gap in r²SCAN with a U was mostly too narrow, by up to 1.8 eV.", "r²SCAN+U can choose the wrong magnetic order, or give one to a crystal that really has none."], "caution": "Some of these results are doubtful; see the notes after them.", "values": {"electronic_permittivity": 4.22, "refractive_index": 2.05, "principal_refractive_indices": [1.985, 1.985, 2.187], "birefringence": 0.201, "reflectance_below_the_gap": 0.119, "electronic_polarisability_Å3_per_formula_unit": 19.1, "electronic_permittivity_tensor": [[3.94, 0, 0], [0, 3.94, 0], [0, 0, 4.78]], "born_charges_e": [{"site": "Sr", "mean": 2.59, "tensor": [[2.63, 0, 0], [0, 2.8, 0.31], [0, 0.04, 2.35]]}, {"site": "Pb", "mean": 3.79, "tensor": [[3.25, 0, 0], [0, 3.25, 0], [0, 0, 4.86]]}, {"site": "Ni", "mean": 1.63, "tensor": [[1.26, 0.01, 0], [-0.01, 1.26, 0], [0, 0, 2.39]]}, {"site": "O", "mean": -2.2, "tensor": [[-1.91, 0.36, 0.06], [0.26, -2.31, -0.12], [0.04, -0.18, -2.38]]}]}, "structure": {"cell": {"a": 9.711, "c": 11.369}, "sites": [["Sr", "18e", 0.3723, 0, 0.25], ["Pb", "6a", 0, 0, 0.25], ["Ni", "6b", 0, 0, 0], ["O", "36f", 0.0202, 0.1766, 0.3836]], "relaxed_in": "r²SCAN+U (U = 2.4 eV on Ni)", "starting_structure": "a calculated one from the Materials Project"}, "ground_state": {"method": "r²SCAN+U", "program": "dft", "energy_above_hull_meV_per_atom": 0, "magnetic_order": "antiferromagnetic"}, "notes_on_the_results": {"notes": ["Where the gap without exact exchange is narrow or closed, as it is here, HSE06's electronic permittivity can be far off. In our test on PbS, as HSE06 relaxed it, it was 24% too low."]}, "run_times": {"this_property": ["HSE06 single point (44 atoms, 16 k-points, spin-polarised): 85 s on 16 vCPUs (AMD EPYC).", "HSE06 DFPT permittivity and Born charges with their ground state (44 atoms, 16 k-points, further k-points of its own for the field's response, spin-polarised): 24 min on 32 vCPUs (AMD EPYC).", "Together these used 13 vCPU-hours."]}}